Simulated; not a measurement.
{"material": "amorphous SiO₂/largely crystalline HfO₂ with an oxide layer of 50% Ga and 50% Nb", "family": "dipole layers between amorphous silica and largely crystalline hafnia", "design": {"dopant": "Ga", "codopant": "Nb", "share": 50}, "added_cations_1e14_per_cm2": {"Ga": 3.63, "Nb": 3.63}, "method": "Learned potentials made this structure. NEP89 quenched the two films, and PET-MAD relaxed them, and then, with every mass set to 25 u, melted the middle of the stack at 5000 K, held it at 3200 K for 4.5 ps, cooled it to 1400 K in 9 ps and then to 100 K, and relaxed it. r²SCAN at 500 eV (PAW, Γ point, dipole correction) then relaxed it for up to 12 steps, towards 0.12 eV/Å. Atoms tagged 0 stayed where the potentials put them, and those tagged 2 moved as one body. The undoped stacks' and crystalline oxides' values were calculated beforehand in the DFT code, with the same PAW files. A threshold shift is the vacuum step of a blank, which is the same stack with a layer of HfO₂, less this stack's.", "check_against_measurements": "This method missed its check: for six elements, differences between mean shifts were 0.32 V off, where 0.25 was allowed and predicting no change gives 0.44. That supports a large change's direction, and not its size. The other quantities are unchecked. No measured shift was compared for Ga. No measured shift was compared for Nb.", "limits": "There is no silicon channel, gate metal or fixed charge, and the layer was put at the interface by hand. The potentials have no explicit long-range electrostatics. PET-MAD's energies favour large dipoles more than r²SCAN's do, so it probably exaggerates differences between layers. The slab's free faces can set its gap. The melt's height is fixed by an assumed volume for each oxide, which the added thickness mostly repeats.", "note": "This is one small glass. Its step scatters from glass to glass by 0.6 to 1.2 V, depending on the layer, so only the mean of many is a prediction. A state's shares are as the DFT code divides it among the atoms, and another division would give other shares.", "zero_of_the_shifts": "The blank only adds HfO₂ to HfO₂, which should shift nothing, yet its vacuum step lies 0.26 ± 0.05 V from that of the stack with no layer, for an unknown cause. So the zero of these shifts is unsure by about that much, and those from the blank were mostly more negative than the measured ones. This layer's mean shift is negative from the blank and positive from the stack with no layer, so the calculation doesn't show which way it moves a threshold.", "threshold_shift_of_all_cells_V": {"mean": -0.053, "standard_error": 0.07, "cells": 127, "mean_from_the_stack_with_no_layer": 0.209}, "r2SCAN": {"vacuum_step_hafnia_less_silica_eV": -2.012, "slab_gap_eV": 3.66, "highest_filled_state_shares": {"Si": 0.03, "O": 0.95, "Hf": 0.0, "Nb": 0.0, "Ga": 0.02}, "lowest_empty_state_shares": {"Si": 0.01, "O": 0.33, "Hf": 0.04, "Nb": 0.61, "Ga": 0.01}, "threshold_shift_V": 0.217, "largest_force_left_eV_per_angstrom": 1.986, "dopants": {"Ga": {"effective_coordination_number": 3.83, "oxygen_bond_angstrom": 1.846, "share_of_its_oxygens_on_Si": 0.33, "share_of_its_oxygens_on_Hf": 0.6}, "Nb": {"effective_coordination_number": 4.9, "oxygen_bond_angstrom": 1.928, "share_of_its_oxygens_on_Si": 0.29, "share_of_its_oxygens_on_Hf": 0.53}}, "Si_O_Si_bridges": 42, "oxygens_on_one_Si": 12, "O_O_bonds": 0}, "structure_from_the_learned_potentials": {"cell_angstrom": [10.5, 10.5, 29.0], "elements": "Si O O Si O O Si O O O O O O O O O O O Si Si O Si O O O O Si Si O O Si O O Si Si O Si O Si Si O O O O Si Si O O O O O O O Si Si O O O Si Si Si O O Si O O O Si O O O Si O O O O Hf O O O O Hf O O O O Hf O O O O O O Hf O Hf O O Hf O O O O Hf Hf Hf Hf Hf O Hf Hf Hf Hf O Hf Hf Hf O Hf O O O O Hf O Hf O O O O O O O O O O Hf O O Hf O Hf O O O O O O O O O O Nb O Nb Ga O Ga O Nb O O Ga O O Ga Nb O", "tags": "001001101000110110010000100110111011001001111000011011011100100101110101111211211112112222121222212212221121211121221122111221112212122211222112111111111111111111111111", "positions_angstrom": [[9.808, 4.388, 6.011], [6.827, 3.411, 7.805], [10.294, 5.599, 10.006], [0.954, 9.727, 6.458], [6.502, 7.398, 5.462], [4.936, 6.934, 9.882], [3.003, 4.508, 9.212], [2.878, 5.903, 8.367], [8.556, 7.564, 9.791], [0.759, 0.532, 5.472], [5.803, 4.938, 6.014], [9.678, 7.114, 7.466], [8.894, 7.851, 18.421], [6.28, 2.286, 10.29], [9.866, 4.404, 7.626], [2.967, 8.318, 9.196], [1.818, 3.33, 13.634], [4.779, 7.23, 7.299], [6.358, 0.833, 6.446], [9.603, 1.717, 10.546], [8.28, 4.0, 5.616], [10.03, 7.358, 5.903], [0.396, 3.266, 5.518], [7.738, 0.859, 7.345], [6.107, 4.747, 10.212], [0.888, 8.255, 5.777], [6.811, 3.658, 6.208], [9.87, 7.03, 10.599], [2.255, 9.91, 11.139], [4.859, 0.7, 7.162], [10.451, 4.258, 9.122], [2.754, 7.523, 11.83], [6.684, 3.253, 12.915], [3.263, 0.778, 7.597], [5.883, 3.475, 9.198], [3.504, 4.878, 10.729], [3.914, 7.117, 8.642], [10.159, 9.804, 7.48], [7.096, 3.285, 14.504], [6.037, 6.415, 6.657], [4.265, 3.652, 8.624], [4.243, 2.492, 17.791], [8.533, 1.778, 11.746], [1.538, 3.828, 9.155], [4.947, 5.663, 10.892], [0.844, 1.93, 6.323], [7.196, 6.24, 7.816], [6.655, 10.052, 5.465], [10.175, 5.834, 5.336], [0.678, 1.425, 10.785], [2.324, 8.311, 14.505], [2.39, 1.992, 6.886], [0.606, 8.033, 10.362], [2.232, 0.944, 10.677], [7.415, 8.677, 5.859], [9.427, 6.993, 12.148], [9.532, 3.168, 9.851], [2.997, 1.021, 9.223], [9.21, 0.554, 7.992], [8.287, 7.394, 8.234], [2.601, 1.863, 13.476], [6.299, 2.237, 5.602], [8.869, 8.301, 5.215], [2.151, 8.414, 10.604], [10.222, 1.77, 7.523], [6.86, 7.37, 16.488], [2.974, 1.732, 11.901], [6.896, 2.002, 11.838], [7.6, 8.695, 7.502], [9.059, 0.529, 9.576], [2.43, 9.941, 7.126], [9.037, 8.083, 13.291], [2.871, 2.652, 19.869], [7.596, 8.704, 13.151], [2.8, 3.831, 16.26], [6.296, 9.005, 23.774], [7.92, 1.3, 19.544], [4.666, 5.202, 18.226], [2.798, 9.007, 23.776], [9.54, 2.697, 19.707], [6.253, 0.235, 20.186], [6.127, 9.052, 17.44], [10.364, 3.25, 16.029], [4.543, 6.602, 21.771], [5.058, 6.204, 12.413], [3.035, 7.92, 19.8], [4.541, 2.604, 23.348], [9.794, 6.566, 23.732], [1.045, 9.326, 21.962], [2.795, 3.753, 23.785], [9.703, 10.256, 16.18], [6.292, 1.311, 23.718], [1.98, 6.115, 17.77], [2.795, 10.442, 22.242], [1.037, 1.356, 21.762], [6.297, 10.442, 22.245], [4.541, 1.351, 21.762], [6.629, 10.186, 15.666], [9.796, 10.446, 22.248], [9.796, 9.009, 23.78], [9.675, 0.144, 19.97], [4.546, 9.324, 21.956], [8.045, 1.355, 21.766], [4.546, 7.858, 23.352], [0.789, 9.719, 14.897], [8.026, 6.564, 19.579], [1.042, 2.604, 23.352], [2.63, 9.424, 18.486], [6.29, 3.753, 23.775], [0.966, 1.789, 19.692], [9.512, 3.737, 17.872], [9.88, 9.582, 18.177], [8.047, 7.858, 23.353], [1.249, 5.941, 15.142], [6.293, 5.193, 22.251], [2.793, 5.193, 22.258], [4.596, 6.721, 19.632], [2.828, 0.153, 20.123], [1.045, 7.86, 23.357], [9.793, 1.314, 23.723], [7.75, 10.219, 18.057], [2.794, 5.366, 20.117], [5.929, 3.403, 15.634], [9.795, 5.196, 22.259], [8.048, 6.604, 21.77], [1.187, 6.659, 19.63], [0.778, 8.526, 19.213], [3.956, 8.018, 17.285], [8.046, 4.078, 21.965], [8.049, 9.327, 21.96], [6.278, 5.454, 20.202], [2.795, 6.565, 23.728], [0.971, 3.512, 18.432], [2.791, 1.311, 23.713], [1.044, 4.08, 21.97], [6.298, 6.562, 23.723], [4.561, 1.318, 19.571], [9.863, 5.694, 20.006], [4.54, 4.075, 21.96], [8.043, 2.607, 23.352], [9.792, 3.755, 23.784], [2.919, 4.057, 18.408], [1.44, 8.793, 16.748], [1.041, 6.607, 21.774], [4.545, 10.299, 18.136], [9.707, 5.628, 16.945], [1.123, 0.469, 18.199], [6.21, 0.708, 12.484], [6.218, 7.826, 19.15], [7.863, 4.734, 14.879], [3.881, 1.805, 14.448], [3.929, 6.468, 15.024], [3.904, 7.468, 13.358], [1.549, 0.788, 14.089], [8.262, 6.215, 15.959], [6.148, 4.219, 18.703], [9.152, 7.281, 14.739], [4.342, 2.67, 15.946], [8.306, 2.123, 17.58], [1.258, 4.123, 15.23], [6.27, 2.629, 19.512], [10.211, 9.182, 13.397], [8.117, 0.835, 16.163], [8.021, 1.99, 14.762], [4.886, 8.925, 13.619], [6.45, 9.966, 13.763], [2.585, 7.181, 16.163], [7.734, 4.977, 18.162]]}, "structure_after_r2SCAN": {"cell_angstrom": [10.5, 10.5, 29.0], "elements": "Si O O Si O O Si O O O O O O O O O O O Si Si O Si O O O O Si Si O O Si O O Si Si O Si O Si Si O O O O Si Si O O O O O O O Si Si O O O Si Si Si O O Si O O O Si O O O Si O O O O Hf O O O O Hf O O O O Hf O O O O O O Hf O Hf O O Hf O O O O Hf Hf Hf Hf Hf O Hf Hf Hf Hf O Hf Hf Hf O Hf O O O O Hf O Hf O O O O O O O O O O Hf O O Hf O Hf O O O O O O O O O O Nb O Nb Ga O Ga O Nb O O Ga O O Ga Nb O", "tags": "001001101000110110010000100110111011001001111000011011011100100101110101111211211112112222121222212212221121211121221122111221112212122211222112111111111111111111111111", "positions_angstrom": [[9.808, 4.388, 6.011], [6.827, 3.411, 7.805], [10.399, 5.603, 9.939], [0.954, 9.727, 6.458], [6.502, 7.398, 5.462], [4.967, 6.917, 9.846], [3.011, 4.504, 9.208], [2.878, 5.903, 8.367], [8.607, 7.548, 9.786], [0.759, 0.532, 5.472], [5.803, 4.938, 6.014], [9.678, 7.114, 7.466], [9.152, 7.332, 17.658], [6.265, 2.27, 10.237], [9.866, 4.404, 7.626], [3.011, 8.349, 9.174], [1.611, 3.378, 13.515], [4.779, 7.23, 7.299], [6.358, 0.833, 6.446], [9.587, 1.71, 10.521], [8.28, 4.0, 5.616], [10.03, 7.358, 5.903], [0.396, 3.266, 5.518], [7.738, 0.859, 7.345], [6.176, 4.729, 10.131], [0.888, 8.255, 5.777], [6.811, 3.658, 6.208], [9.961, 7.019, 10.525], [2.336, 9.933, 11.151], [4.859, 0.7, 7.162], [10.489, 4.239, 9.097], [2.872, 7.508, 11.744], [6.648, 3.311, 12.816], [3.263, 0.778, 7.597], [5.877, 3.457, 9.157], [3.558, 4.876, 10.711], [3.914, 7.117, 8.642], [10.159, 9.804, 7.48], [7.191, 3.389, 14.354], [6.037, 6.415, 6.657], [4.265, 3.652, 8.624], [4.262, 2.319, 17.374], [8.526, 1.815, 11.721], [1.568, 3.788, 9.14], [5.024, 5.624, 10.813], [0.844, 1.93, 6.323], [7.196, 6.24, 7.816], [6.655, 10.052, 5.465], [10.175, 5.834, 5.336], [0.641, 1.332, 10.748], [2.703, 8.381, 14.367], [2.39, 1.992, 6.886], [0.666, 8.064, 10.318], [2.211, 0.944, 10.613], [7.415, 8.677, 5.859], [9.587, 6.907, 12.089], [9.569, 3.171, 9.853], [2.996, 1.007, 9.193], [9.21, 0.554, 7.992], [8.287, 7.394, 8.234], [2.615, 2.074, 13.264], [6.299, 2.237, 5.602], [8.869, 8.301, 5.215], [2.209, 8.442, 10.586], [10.222, 1.77, 7.523], [6.993, 7.269, 16.147], [2.929, 1.913, 11.692], [6.891, 2.04, 11.767], [7.6, 8.695, 7.502], [9.015, 0.524, 9.57], [2.43, 9.941, 7.126], [9.338, 8.101, 13.153], [3.034, 2.453, 19.521], [7.99, 8.882, 12.936], [2.776, 3.828, 15.941], [6.461, 8.798, 23.348], [8.086, 1.036, 19.158], [4.81, 4.989, 17.775], [2.963, 8.801, 23.349], [9.689, 2.442, 19.339], [6.378, 0.053, 19.759], [6.303, 8.926, 17.127], [10.594, 2.671, 15.863], [4.708, 6.396, 21.345], [5.255, 6.136, 12.315], [3.133, 7.709, 19.543], [4.706, 2.398, 22.921], [9.959, 6.36, 23.306], [1.21, 9.12, 21.536], [2.96, 3.546, 23.359], [9.892, 10.148, 15.814], [6.457, 1.105, 23.292], [2.096, 5.933, 17.458], [2.96, 10.235, 21.816], [1.202, 1.15, 21.336], [6.462, 10.236, 21.819], [4.706, 1.145, 21.336], [6.88, 10.156, 15.424], [9.961, 10.24, 21.822], [9.961, 8.803, 23.354], [9.872, -0.093, 19.578], [4.711, 9.118, 21.53], [8.21, 1.149, 21.34], [4.711, 7.652, 22.926], [1.117, 9.706, 14.683], [8.139, 6.359, 19.167], [1.207, 2.398, 22.926], [2.792, 9.178, 18.187], [6.454, 3.547, 23.349], [1.129, 1.556, 19.298], [9.67, 3.437, 17.51], [10.067, 9.323, 17.755], [8.212, 7.652, 22.927], [1.48, 6.018, 14.829], [6.458, 4.986, 21.825], [2.958, 4.987, 21.832], [4.733, 6.558, 19.128], [2.974, -0.022, 19.722], [1.21, 7.654, 22.931], [9.958, 1.107, 23.297], [8.007, 9.806, 17.851], [2.988, 5.179, 19.723], [6.117, 3.406, 15.623], [9.96, 4.99, 21.832], [8.213, 6.398, 21.344], [1.319, 6.45, 19.266], [0.852, 8.291, 18.897], [4.149, 7.713, 17.201], [8.21, 3.872, 21.539], [8.214, 9.121, 21.534], [6.472, 5.225, 19.697], [2.96, 6.359, 23.302], [1.114, 3.348, 18.162], [2.956, 1.105, 23.287], [1.209, 3.873, 21.544], [6.463, 6.356, 23.297], [4.71, 1.174, 19.135], [9.985, 5.488, 19.594], [4.705, 3.869, 21.534], [8.208, 2.4, 22.926], [9.957, 3.549, 23.358], [3.033, 3.883, 18.083], [1.556, 8.591, 16.49], [1.206, 6.401, 21.348], [4.668, 10.124, 17.734], [10.142, 5.031, 16.175], [1.266, 0.238, 17.806], [6.221, 0.741, 12.405], [6.453, 7.645, 18.813], [7.897, 4.862, 14.642], [4.042, 2.22, 13.987], [4.168, 6.379, 14.794], [4.132, 7.438, 13.185], [1.852, 0.827, 13.973], [8.522, 6.224, 15.804], [6.344, 4.004, 18.023], [9.368, 7.345, 14.628], [4.409, 2.797, 15.611], [8.422, 1.837, 17.248], [1.084, 4.141, 15.154], [6.432, 2.439, 18.94], [10.624, 9.081, 13.17], [8.394, 0.792, 15.702], [8.17, 2.126, 14.513], [5.197, 8.841, 13.404], [6.667, 9.941, 13.536], [2.725, 6.998, 15.85], [7.99, 4.854, 17.65]]}, "run_times": ["melt and quench of 2 cells with the learned potential PET-MAD, 64 runs (168 atoms): 3,096 to 5,842 s each on 4 vCPUs (AMD EPYC, Intel Xeon).", "r²SCAN relaxation, 127 runs (168 atoms): 116 to 860 s each on 16 vCPUs (AMD EPYC, Intel Xeon).", "HSE06 single point, 4 runs (168 atoms): 423 to 811 s each on 16 vCPUs (AMD EPYC, Intel Xeon)."]}